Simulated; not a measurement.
{"series": "Splitting the dimer of M(OiPr)2, in the gas", "what_changes": "the central atom, M", "about": "These values are gathered from the members' own records, and the series may have further members that aren't given here. A pair of members is compared in the methods that have both. The methods disagree on it if two put it in opposite orders, each by more than any stated margin, and it's otherwise too close to tell if one is within that margin. Signs are counted likewise. A percentage is null where the mean size is within the margin. Agreement between methods doesn't show that they're right.", "quantities": [{"quantity": "the reaction's enthalpy at 298 K, in kJ/mol", "methods_and_checks": ["Single points, in Gaussian bases, on PBE0-D3(BJ) structures, with shared vibrational and spin–orbit terms. CCSD(T) is in a triple-zeta basis, with MP2's correction to quadruple zeta. A member may never have been made. The check that follows covers only the members that are marked as within it. On 20 measured enthalpies of splitting dimers (halides of Li, Na, K, Al, Ga, In, Sn and Fe, and Al2Me6), ωB97M-V is off by a mean of 5 kJ/mol (3.1%), and passes the marks that were set beforehand."], "members": [{"member": "Be(OiPr)2", "note": "The dimer is bridged by 2 OiPr.", "ωB97M-V": 242.4, "PBE0-D3(BJ)": 245.6, "r²SCAN-D4": 244.6, "ωB97M(2)": 243.3, "CCSD(T)": 250.0}, {"member": "Mg(OiPr)2", "note": "The dimer is bridged by 2 OiPr.", "ωB97M-V": 292.6, "PBE0-D3(BJ)": 296.4, "r²SCAN-D4": 296.5, "ωB97M(2)": 292.5}, {"member": "Ca(OiPr)2", "note": "The dimer is bridged by 3 OiPr.", "ωB97M-V": 250.8, "PBE0-D3(BJ)": 249.7, "r²SCAN-D4": 254.5, "ωB97M(2)": 251.0}, {"member": "Sr(OiPr)2", "note": "The dimer is bridged by 3 OiPr.", "ωB97M-V": 257.4, "PBE0-D3(BJ)": 249.1, "r²SCAN-D4": 253.0, "ωB97M(2)": 259.6}, {"member": "Ba(OiPr)2", "note": "The dimer is bridged by 3 OiPr.", "ωB97M-V": 222.2, "PBE0-D3(BJ)": 203.5, "r²SCAN-D4": 206.4, "ωB97M(2)": 220.4}, {"member": "Zn(OiPr)2", "note": "The dimer is bridged by 2 OiPr.", "ωB97M-V": 178.9, "PBE0-D3(BJ)": 170.8, "r²SCAN-D4": 169.3, "ωB97M(2)": 178.6}, {"member": "Cd(OiPr)2", "note": "The dimer is bridged by 2 OiPr.", "ωB97M-V": 165.0, "PBE0-D3(BJ)": 148.1, "r²SCAN-D4": 148.9, "ωB97M(2)": 162.0}, {"member": "Ge(OiPr)2", "note": "The dimer is bridged by 2 OiPr.", "ωB97M-V": 109.9, "PBE0-D3(BJ)": 102.3, "r²SCAN-D4": 100.6, "ωB97M(2)": 101.7}, {"member": "Sn(OiPr)2", "note": "The dimer is bridged by 2 OiPr.", "ωB97M-V": 178.5, "PBE0-D3(BJ)": 163.1, "r²SCAN-D4": 164.1, "ωB97M(2)": 168.8}, {"member": "Pb(OiPr)2", "note": "The dimer is bridged by 2 OiPr.", "ωB97M-V": 187.3, "PBE0-D3(BJ)": 175.1, "r²SCAN-D4": 174.8, "ωB97M(2)": 179.9}], "agreement": {"margin": 4.0, "all methods": {"on_each_member's_sign": {"agree": 10, "disagree": 0}, "on_each_pair's_order": {"agree": 41, "disagree": 0, "too_close_to_tell": 4}}, "PBE0-D3(BJ) against ωB97M-V": {"on_each_member's_sign": {"agree": 10, "disagree": 0}, "on_each_pair's_order": {"agree": 42, "disagree": 0, "too_close_to_tell": 3}, "mean_difference": -8.13, "mean_absolute_difference_as_percent_of_the_mean_size": 4.6, "mean_absolute_difference_in_changes_between_members_as_percent_of_their_mean_size": 14.9}, "r²SCAN-D4 against ωB97M-V": {"on_each_member's_sign": {"agree": 10, "disagree": 0}, "on_each_pair's_order": {"agree": 43, "disagree": 0, "too_close_to_tell": 2}, "mean_difference": -7.23, "mean_absolute_difference_as_percent_of_the_mean_size": 4.4, "mean_absolute_difference_in_changes_between_members_as_percent_of_their_mean_size": 14.7}, "ωB97M(2) against ωB97M-V": {"on_each_member's_sign": {"agree": 10, "disagree": 0}, "on_each_pair's_order": {"agree": 43, "disagree": 0, "too_close_to_tell": 2}, "mean_difference": -2.72, "mean_absolute_difference_as_percent_of_the_mean_size": 1.6, "mean_absolute_difference_in_changes_between_members_as_percent_of_their_mean_size": 7.6}}}]}